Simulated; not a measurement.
{"formula": "KAgRhF6", "space_group": "P312", "property": "relaxed structure and formation energy", "method": {"name": "r²SCAN", "program": "dft", "known_error": "On oxides and halides in our tests, it missed measured formation enthalpies by 0.07 eV per atom and volumes by 1% on average. Its competing phases and elements may have used any of our builds. Put on one zero, their energies agreed within 0.13 meV per atom in nine of ten, but about one magnetic run in fifty ended in another state."}, "notes": ["A learned potential took the relaxation's first steps, and DFT finished it. No distortion of lower symmetry was looked for, except any that an order of spins or orbitals brings, so the crystal may be unstable against one.", "The hull is built from a list of measured and predicted phases of these elements, in the same method. Most of those were relaxed by a learned potential and then loosely by DFT, which in a few left the potential's cell as it was.", "In our tests the cohesive energies of 22 transition metals missed by 0.4 eV per atom on average, and a compound carries its elements' errors in proportion.", "The formation energy is relative to bcc K, fcc Ag, fcc Rh and F₂ molecules.", "Our list of phases has no other structure of this formula, so none was compared.", "Without a U, r²SCAN can turn an insulating oxide or halide with moments into a metal.", "The calculation leaves out spin–orbit coupling, which is strong on Rh, and can change or remove the moments, and with them the order and any gap.", "r²SCAN can give a metal moments that are too large, or that the real one lacks, and can choose the wrong order."], "caution": "Some of these results are doubtful; see the notes after them.", "values": {"formation_energy_eV_per_atom": -1.97, "energy_above_hull_meV_per_atom": 30, "cohesive_energy_eV_per_atom": 3.57, "band_gap_eV": 0.0, "states_at_fermi_level_per_eV_per_atom": 0.3, "unenhanced_sommerfeld_coefficient_mJ_per_K2_per_mol_of_atoms": 0.7, "density_g_per_cm3": 3.88, "volume_Å3_per_atom": 17.32, "magnetic_order": "ferromagnetic", "kind_of_order_is_decided_in_this_method": false, "net_moment_μB_per_formula_unit": 1.0, "dimensions_of_bonding": 3, "is_polar": false, "nearest_neighbours_Å": {"Rh–F": 1.93, "Ag–F": 2.4, "K–F": 2.66}, "neighbours": {"K": "6 F at 2.66 Å [KF₆ octahedron, angles 81 to 99°]", "Ag": "6 F at 2.40 Å", "Rh": "6 F at 1.93 Å [RhF₆ octahedron]", "F": "1 Rh at 1.93 Å, 1 Ag at 2.40 Å and 1 K at 2.66 Å"}, "shortest_distances_of_other_pairs_Å": {"Ag–Rh": 3.4}, "lowest_mixture_of_other_formulas": [{"formula": "Ag2RhF6", "space_group": "P4_2/mnm", "share_of_atoms": 0.5, "formation_energy_eV_per_atom": -1.543, "structure_is_from": "OQMD"}, {"formula": "K2RhF6", "space_group": "P-3m1", "share_of_atoms": 0.5, "formation_energy_eV_per_atom": -2.457, "structure_is_from": "the Materials Project"}], "energy_above_that_mixture_meV_per_atom": 30}, "structure": {"cell": {"a": 5.888, "c": 5.193}, "sites": [["K", "1a", 0, 0, 0], ["Ag", "1d", "1/3", "2/3", 0.5], ["Rh", "1f", "2/3", "1/3", 0.5], ["F", "6l", 0.3973, 0.059, 0.707]], "relaxed_in": "r²SCAN", "before_relaxation": {"source": "a calculated one from the Alexandria database", "space_group": "P312", "cell": {"a": 5.987, "c": 5.223}, "sites": [["K", "1a", 0, 0, 0], ["Ag", "1d", "1/3", "2/3", 0.5], ["Rh", "1f", "2/3", "1/3", 0.5], ["F", "6l", 0.3957, 0.0552, 0.7063]]}}, "notes_on_the_results": {"notes": ["The states at the Fermi level are averaged over about 0.1 eV. Its bands overlap so little that this average may be what gives it most of them, so they and the Sommerfeld coefficient are only rough.", "Another state ties with parallel spins, which are shown by convention.", "Through its 6 F, Ag shares edges with 3 Rh. Through its 6 F, Rh shares edges with 3 Ag. That count leaves out K.", "The magnetic order is undecided, since the lowest states are too close to rank with confidence.", "The Rh ions lie on a symmetry axis and, by a rough count from the net moment, may have their d level partly filled. Uniform strains that split it led to no clearly lower state, but no run started from a Jahn–Teller distortion that alternates from ion to ion. So r²SCAN could have missed a gap that needs such a distortion, or an order of the orbitals or charges.", "Any gap is under 0.05 eV, as the valence and conduction bands touch or nearly do. They are at most 0.03 eV apart."]}, "run_times": {"relaxation_and_ground_state": ["The learned potential PET-MAD, first guess at the structure, which DFT may not use (9 atoms): 20 s on 4 vCPUs (AMD EPYC).", "r²SCAN single point, 10 runs (9 atoms): from 9 s (252 k-points, light settings) to 38 s (150 k-points, spin-polarised, light settings) on 4 vCPUs (Intel Xeon), summing to 4.5 min.", "r²SCAN single point, 8 runs (spin-polarised): from 5 s (18 atoms, 144 k-points, light settings) to 28 s (18 atoms, 126 k-points, light settings) on 16 vCPUs, summing to 1.9 min.", "r²SCAN relaxation (9 atoms, 7×7×7 k-mesh, spin-polarised, 6 steps): 13 s on 16 vCPUs (AMD EPYC).", "r²SCAN single point with band energies, 4 runs (9 atoms, 768 k-points, spin-polarised): from 10 s (bands at 25 k-points) to 23 s (bands at 15 k-points) on 16 vCPUs, summing to 72 s.", "Together these used 73 vCPU-minutes."]}}